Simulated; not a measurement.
{"formula": "C10H8F3LiN4O", "space_group": "P-1", "property": "refractive index and optical absorption", "method": {"name": "r²SCAN+rVV10 by independent particles, moved to HSE06's gap, without excitons, local fields, phonons or spin–orbit coupling", "program": "dft", "known_error": "In our tests on 54 crystals with direct gaps over 1.2 eV, it missed the refractive index measured below the gap by 3% on average, while Abbe numbers were about a quarter too high, and absorption near the edge was often only half the measured."}, "notes": ["Local fields would lower the index and the absorption most for light polarised perpendicular to its chains.", "Coordinates of k are in the reciprocal axes of the conventional cell.", "The remaining notes are on the crystal's structure and ground state.", "The gap in r²SCAN+rVV10 is typically 20 to 30% too narrow, by our tests."], "structure": {"cell": {"a": 7.833, "b": 8.557, "c": 8.535, "alpha": 73.66, "beta": 86.89, "gamma": 88.79}, "sites": [["Li", "2i", 0.2482, 0.2399, 0.3362], ["C", "2i", 0.0678, 0.2692, 0.8758], ["C", "2i", 0.1114, 0.8282, 0.4721], ["C", "2i", 0.1565, 0.1736, 0.0284], ["C", "2i", 0.1489, 0.4403, 0.8331], ["C", "2i", 0.2747, 0.861, 0.3947], ["C", "2i", 0.2663, 0.4304, 0.9735], ["C", "2i", 0.3585, 0.587, 0.3575], ["C", "2i", 0.3878, 0.7514, 0.3459], ["C", "2i", 0.3772, 0.8835, 0.7919], ["C", "2i", 0.5011, 0.9818, 0.2853], ["O", "2i", 0.206, 0.2945, 0.1049], ["N", "2i", 0.0227, 0.2018, 0.4644], ["N", "2i", 0.3295, 0.4531, 0.3652], ["N", "2i", 0.3499, 0.0095, 0.355], ["N", "2i", 0.4674, 0.1692, 0.7235], ["H", "2i", 0.0699, 0.7245, 0.0981], ["H", "2i", 0.075, 0.0862, 0.1168], ["H", "2i", 0.0514, 0.5346, 0.8262], ["H", "2i", 0.0898, 0.2126, 0.7771], ["H", "2i", 0.222, 0.4683, 0.7163], ["H", "2i", 0.2715, 0.1125, -0.004], ["H", "2i", 0.2612, 0.5369, 0.0197], ["H", "2i", 0.3992, 0.4074, 0.9389], ["F", "2i", 0.2143, 0.9265, 0.7599], ["F", "2i", 0.3841, 0.8364, 0.9568], ["F", "2i", 0.4133, 0.7507, 0.7412]], "relaxed_in": "r²SCAN+rVV10", "starting_structure": "a measured one from the Crystallography Open Database"}, "values": {"refractive_index_at_long_wavelengths": 1.67, "electronic_permittivity": 2.77, "refractive_index_at_589_nm": 1.7, "refractive_index_at_589_nm_by_polarisation": {"at 29° from c": 1.49, "at 39° from b": 1.78, "at 45° from a": 1.82}, "birefringence_at_long_wavelengths": 0.3, "birefringence_at_589_nm": 0.332, "abbe_number": 25, "onset_of_direct_absorption_at_1_per_μm_eV": 4.54, "onset_above_band_gap_eV": 0.02, "onset_of_direct_absorption_at_10_per_μm_eV": 4.57, "direct_absorption_at_589_nm_per_μm": 0, "efficiency_of_an_ideal_solar_cell_0.5_μm_thick_by_direct_absorption_percent": 0.0}, "ground_state": {"method": "r²SCAN+rVV10", "program": "dft", "energy_above_hull_meV_per_atom": 360, "magnetic_order": "none"}, "notes_on_the_results": {"notes": ["Every transition is moved up by 0.86 eV, which makes the least direct gap 4.54 eV, as in HSE06. The band gap in HSE06 is 4.52 eV, and without phonons nothing is absorbed between the two.", "The transition across r²SCAN+rVV10's least direct gap, at a point near k = (−0.18, 0.59, 0.34), is weak: its Kane energy 2|p|²/m is 0.41 eV, as a mean over polarisations. The first transition at that point whose mean Kane energy is 1 eV or more lies 1.10 eV higher. But absorption is strong just above that gap, so the transition across the least direct gap doesn't describe the edge.", "Some polarisation reaches 1 per μm at 4.54 eV, and at 4.69 eV all of them do, a spread of 0.14 eV. The first polarisation lies at 37° from b and the last at 33° from c, 89° apart.", "Up to 12 eV, the mean ε₂, smoothed, has peaks of 3.4 at 4.8 eV, 3.5 at 6.1 eV, 0.79 at 6.9 eV and 2.1 at 9.2 eV.", "The onsets share the error of HSE06's gap. In our tests on crystals other than halides to which it gave 4 to 6 eV, HSE06 missed 14 measured band gaps by 0.4 eV on average, nearly always too narrow, and 28 edges of absorption by as much, either way."]}, "run_times": {"this_property": ["HSE06 single point with band energies (54 atoms, 12 k-points, bands at 7 k-points): 53 s on 16 vCPUs (AMD EPYC).", "r²SCAN+rVV10 single point with independent-particle optics, 2 runs (54 atoms, 36 k-points): 36 s (1 k-point for the optics, 82 empty bands) and 6.2 min (132 empty bands) on 16 vCPUs (AMD EPYC).", "Together these used 2.0 vCPU-hours."]}}